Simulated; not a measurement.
{"formula": "ThH2Cl2", "space_group": "R-3m", "property": "refractive index and optical absorption", "method": {"name": "r²SCAN+rVV10 by independent particles, moved to HSE06's gap, without excitons, local fields, phonons or spin–orbit coupling", "program": "dft", "known_error": "In our tests on 54 crystals with direct gaps over 1.2 eV, it missed the refractive index measured below the gap by 3% on average, while Abbe numbers were about a quarter too high, and absorption near the edge was often only half the measured."}, "notes": ["Local fields would lower the index and the absorption most for light polarised perpendicular to its layers. In our tests on four layered semiconductors, that index less the one within the layers was 0.2 to 0.6 too high, so a large birefringence may be half the real one, and a small one many times too small or of the wrong sign.", "The onsets share the error of HSE06's gap. In our tests on 150 semiconductors to which it gave 1 to 4 eV, HSE06 missed the measured gap by 0.3 eV on average, and was up to about 1 eV too narrow in ionic ones.", "Coordinates of k are in the reciprocal axes of the conventional cell.", "The remaining notes are on the crystal's structure and ground state.", "The gap in r²SCAN+rVV10 is typically 20 to 30% too narrow, by our tests.", "With spin–orbit coupling a gap in r²SCAN+rVV10 is usually too narrow, so it needn't be nearer the real one than the gap without."], "caution": "Some of these results are doubtful; see the notes after them.", "values": {"refractive_index_at_long_wavelengths": 2.07, "electronic_permittivity": 4.3, "refractive_index_at_589_nm": 2.14, "refractive_index_at_589_nm_by_polarisation": {"across c": 2.19, "along c": 2.02}, "birefringence_at_long_wavelengths": 0.156, "birefringence_at_589_nm": 0.176, "abbe_number": 23, "onset_of_direct_absorption_at_1_per_μm_eV": 4.48, "onset_above_band_gap_eV": 0.65, "onset_of_direct_absorption_at_10_per_μm_eV": 4.54, "direct_absorption_at_589_nm_per_μm": 0, "efficiency_of_an_ideal_solar_cell_0.5_μm_thick_by_direct_absorption_percent": 0.0}, "structure": {"cell": {"a": 3.799, "c": 22.955}, "sites": [["Th", "3a", 0, 0, 0], ["H", "6c", 0, 0, 0.3122], ["Cl", "6c", 0, 0, 0.4223]], "relaxed_in": "r²SCAN+rVV10", "starting_structure": "a calculated one from the Alexandria database"}, "ground_state": {"method": "r²SCAN+rVV10", "program": "dft", "energy_above_hull_meV_per_atom": 19, "magnetic_order": "none"}, "notes_on_the_results": {"notes": ["Every transition is moved up by 0.55 eV, which makes the least direct gap 4.24 eV, as in HSE06. The band gap in HSE06 is 3.84 eV, and without phonons nothing is absorbed between the two.", "The transition across r²SCAN+rVV10's least direct gap, at the zone-boundary point k = (0, 0, 1.5), is forbidden or nearly so: its Kane energy 2|p|²/m is under 0.01 eV. The first transition at that point whose mean Kane energy is 1 eV or more lies 1.07 eV higher.", "Some polarisation reaches 1 per μm at 4.47 eV, and at 4.82 eV all of them do, a spread of 0.35 eV. By axis, it is first reached at 4.47 eV across c and 4.82 eV along c.", "Up to 11 eV, the mean ε₂, smoothed by 0.1 eV, has 5 peaks, of which the lowest in energy and the most prominent are 2.0 at 4.7 eV, 5.9 at 6.1 eV, 5.8 at 7.4 eV and 7.4 at 8.5 eV.", "Spin–orbit coupling, which is left out, narrows the least direct gap by 0.15 eV, and may move the onsets by as much."]}, "run_times": {"this_property": ["HSE06 single point with band energies (5 atoms, 50 k-points, bands at 5 k-points): 6 s on 16 vCPUs (Intel Xeon).", "r²SCAN+rVV10 single point with independent-particle optics (5 atoms, 242 k-points, 121-point k-mesh for the optics, 46 bands, k·p interpolation between the k-points): 18 s on 4 vCPUs (Intel Xeon).", "r²SCAN+rVV10 single point with independent-particle optics (5 atoms, 242 k-points, 1 k-point for the optics, 23 empty bands): 11 s on 4 vCPUs (Intel Xeon).", "Together these used 3.5 vCPU-minutes."]}}